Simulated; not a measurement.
{"formula": "MgAu6Zn5", "space_group": "Cmmm", "property": "optical response and colour of a metal", "method": {"name": "r²SCAN", "program": "dft", "known_error": "In our tests on 21 metals, its reflectance near 633 nm missed the measured one by 4 percentage points in the median, but by 19 to 28 in copper, TiN and AuAl₂, and in an earlier test by 38 in VN."}, "notes": ["The spectrum is that of independent particles, without local fields or spin–orbit coupling. The free electrons' damping isn't calculated, but taken as 0.1 eV. The transitions between bands are smeared by 0.1 eV, and their lifetimes, which would smooth peaks and dips, are left out.", "A reflectance is a flat surface's at normal incidence, and the colour is that of its mirror reflection in daylight. They and ε are means over polarisations. The film is free-standing and has that mean ε, and the sunlight is AM1.5G. The sphere is far smaller than the wavelength, and a value for a range is a mean over photon energy. The dip is the lowest clear local minimum from 390 to 750 nm, and its place is only rough.", "r²SCAN puts the filled d bands of Au too high, so any transitions from them begin too low, in a true metal by some tenths of an eV.", "The lowest plasmon is taken as the first energy at which ε₁ rises through zero with an ε₂ under 2, or under 5 if that zero is sharp."], "values": {"unscreened_plasma_energy_of_free_electrons_eV": 8.35, "least_unscreened_plasma_energy_over_polarisations_eV": 8.08, "polarisation_of_plasmon_and_onset": "none, as they are those of the mean ε", "lowest_plasmon_eV": null, "interband_onset_eV": null, "reflectance_percent": {"450 nm": 77, "550 nm": 70, "633 nm": 69, "650 nm": 71}, "permittivity_at_633_nm": {"ε1": -13, "ε2": 16}, "dip_in_reflectance": {"wavelength_nm": 610, "reflectance_percent": 69}, "interband_ε2": {"0.5 eV": 73, "0.75 eV": 24, "1 eV": 22, "1.25 eV": 14, "1.5 eV": 9.9, "2 eV": 16, "3 eV": 6.3, "5 eV": 3.5}, "plasmonic_quality_−ε1/ε2_at_633_nm": 0.82, "colour_CIELAB": {"L*": 87, "a*": 2, "b*": -5, "C*": 5}, "sunlight_absorbed_by_an_opaque_piece_percent": 18, "daylight_through_a_10_nm_film_percent": 22, "width_of_hyperbolic_range_eV": 0.0, "absorption_of_a_small_sphere_in_water_um2_per_um3": {"400 to 700 nm": 12, "700 to 1350 nm": 1.9}, "mean_interband_ε2_from_800_to_2500_nm": 23}, "structure": {"cell": {"a": 4.467, "b": 13.381, "c": 6.38}, "sites": [["Mg", "2a", 0, 0, 0], ["Au", "4l", 0, 0.5, 0.2568], ["Au", "8n", 0, 0.1713, 0.2516], ["Zn", "2d", 0, 0, 0.5], ["Zn", "4i", 0, 0.3375, 0], ["Zn", "4j", 0, 0.3364, 0.5]], "relaxed_in": "r²SCAN", "starting_structure": "a calculated one from the Alexandria database"}, "ground_state": {"method": "r²SCAN", "program": "dft", "energy_above_hull_meV_per_atom": 9, "magnetic_order": "none"}, "notes_on_the_results": {"notes": ["The free electrons' plasma energy is 8.35 eV (8.7 along a, 8.1 along b and 8.2 along c). The mean ε₁ first rises through zero at 6.70 eV, but with an ε₂ of 3.2 that is too damped to count as a plasmon. With such a loss a zero counts only if its width is under a fifth of its energy, and this one's width is more than that energy. The mean ε has no plasmon up to 22 eV.", "Up to 8 eV, the mean ε₂ of the transitions between bands has a local peak of 16 at 2.2 eV. It is already over 1 at 0.3 eV, the lowest energy that is looked at, so no onset is given.", "Between 0.5 and 5 eV, a small sphere of it in water absorbs with its most prominent peak at 4.16 eV, where its cross-section for each volume is 143 μm² per μm³ and ε is −3.4 + 3.0i. The sphere's plasmon needs ε₁ near −3.5 and a small ε₂.", "From 6.65 eV to 6.72 eV, ε₁ is negative for one polarisation and positive for another. But to count as hyperbolic it has to be larger in size than ε₂ in both, and no such range is 0.05 eV wide. Within that stretch it comes nearest at 6.68 eV, where ε is −0.03 + 3.2i along a, 0.02 + 3.3i along b and −0.02 + 3.2i along c.", "The remaining notes are on the crystal's structure and ground state.", "The crystal's relaxation began in space group C2/m with 12 atoms in the primitive cell, and ended within 0.03 Å of the higher symmetry of space group Cmmm."]}, "run_times": {"this_property": ["r²SCAN single point with independent-particle optics (12 atoms, 320 k-points, 80-point k-mesh for the optics, 153 bands, k·p interpolation between the k-points): 3.6 min on 4 vCPUs (Intel Xeon)."]}}